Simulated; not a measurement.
{"film": "amorphous Ga–Zn oxide (Ga:Zn = 5:1)", "defect": "one H in an oxygen vacancy", "series": "Single H atoms in oxygen vacancies in amorphous Ga–Zn oxide (Ga:Zn = 5:1), from site to site", "method": "Plane-wave PAW DFT in our DFT code, at the one k-point (¼, ¼, ¼) and at the film's own fixed lattice. r²SCAN found the structures, with the middle of a smooth cutoff at 330 eV in the searches and then at 540 eV. HSE06, DD-PBE0 and HISS are single points at those structures, at 510 eV. DD-PBE0 has 1/ε∞ = 0.309 of exact exchange, by the film's calculated ε∞, and HISS is a double range-separated hybrid. An even number of electrons was relaxed without spin, and then tested for a lower magnetic state in r²SCAN, but in the hybrids only at saddles with a narrow gap. \"HSE06, relaxed\" is no single point, but has each structure converged again in HSE06. At each charge DFT relaxed starting structures about the site, and for a full shell that stayed there a learned potential proposed more. The lowest form at the site was taken, which needn't be the lowest in the cell. Where hops were searched, it then settled, step by step, into any lower minimum that it reaches with its electrons kept, either over less than 0.2 eV or, if that minimum is no hop away, by a way no higher than its lowest hop. Values are for the settled form unless they say otherwise. Only forms with the H on metal were searched, and a hydroxyl beside trapped electrons may lie lower. Further electrons count as the defect's if a metal within 4.2 Å of the H has a good share of them, so their trap may be a new bond beside it. Some starts at −1 moved metals or an O by 1 to 3 Å to make room for one, and how fast such a form arises is unknown. The learned potential followed up only the first round of those starts, and only where that gave a new or lower form. A formation energy has the Fermi level at the conduction edge, counts O from ½O₂ and H from ½H₂ at rest, and has Kumagai and Oba's correction for a charge's images. A level (q/q′) is the Fermi level at which those charges tie. Levels are counted from the same method's conduction edge in the perfect cell, with its atoms at rest, so a negative one is in the gap and a positive one in the band. That edge is at Γ, from a 2×2×2 mesh. Electrons that spread over more than a quarter of the atoms are the band's, and give no value. Atoms' shares and charges, lengths and harmonic wavenumbers are r²SCAN's. A free energy adds the ideal gas and three modes for each atom that comes or goes, and no other change in the film's vibrations or edges. To see whether the glass itself had relaxed, each full shell's form was undone, with any missing O put back in the best of up to 25 holes. A form one hop away wasn't, and may include such a gain. It's the end of one of the lowest few hops, and others may end lower. In, Ga and Zn count as bonded to O within 2.65, 2.35 and 2.5 Å, and to H within 2.45, 2.2 and 2.25. A bond to O is broken or made if it passes that by 0.15 Å on both sides. Coordinates are in Å from the O, the vacant site, the H or the middle of two H.", "film's_making": "The film is modelled by 8 cubic, periodic and stoichiometric cells of 174 atoms, with no surface and no hydrogen of their own. A learned potential cooled each from a melt, at 10 K/ps from 1,900 to 700 K, at no pressure. r²SCAN relaxed the cells to zero pressure, though a cube keeps a shear stress of about 1 GPa, and aged them: it put a vacancy (neutral, and +2) or a proton at each O, or a hydride beside each metal atom, relaxed, undid that and relaxed again, and kept any form that was over 0.04 eV lower with no O–O or metal–metal bond. A wider search can still find lower ones. A sputtered or ALD film isn't made so, and its structure may differ.", "known_errors": "At 34 sites r²SCAN's search was repeated with twice the effort and another seed. Of their 60 forms, 49 kept their energy within 0.05 eV. Seven came out lower, by up to 0.4 eV (about 30% of r²SCAN's gap), and four higher, by up to 0.75. Forms in five compositions were relaxed again in cells eight times as large, in r²SCAN at the lower cutoff and with no new search. Some bare vacancies then gave their electrons to the band, and fell by 0.4 to 1.5 eV (30% of r²SCAN's gap or more), so the small cell can hold forms that a film wouldn't. They were all three neutral ones whose filled level lay within 0.3 eV of the conduction edge, three of 13 from there to 0.7, and seven of nine at +1 within 0.6, but none of 13 deeper forms. With electrons kept at the defect, 39 levels moved by 0.05 eV (root mean square; 4% of that gap), and 81 formation energies by 0.06, but 20 others, in which more than five atoms move over 0.5 Å, by 0.18 (15%). At the same structures, 16 r²SCAN levels differed in VASP by 0.04 eV, and 40 formation energies by 0.07 (root mean squares; 3 and 5% of the gap). From each method's conduction edge, 29 levels lay on average 0.57 eV higher in r²SCAN than in the RPA with G₀W₀'s edge, and 0.40 higher in HSE06 (19 and 14% of G₀W₀'s gap). DD-PBE0's and HISS's differed from the RPA's by 2 and 5% of it (root mean squares), though their gaps are 17% wider. Those tests were made before starts that rearrange the film were added at −1. With about twice the starts, that form's energy then stayed within 0.05 eV at 11 of 16 sites, fell at two, by up to 0.7 eV (about half of r²SCAN's gap), and rose at three, by up to 0.5. In cells eight times as large, 20 forms with two electrons trapped beside one H were relaxed again too. Five of the nine whose filled level lay over r²SCAN's conduction edge or within 0.3 eV of it gave them to the band, but none of 11 deeper ones. With their electrons kept, their levels moved by 0.05 eV (root mean square; 3% of r²SCAN's gap). ", "lab_check": "We found no measured thermodynamic level or formation energy of this defect in an amorphous film, so those and their trends with composition are unchecked. In crystalline ZnO, r²SCAN makes H on an O site a shallow donor, as is observed. Five of hydrogen's harmonic wavenumbers in crystalline ZnO and In₂O₃ were 5.3% from measured ones in r²SCAN (root mean square, with the stretches' anharmonicity taken out), which just misses our bar of 5%. This defect's two were 8% low and 5% high. HSE06's gap of amorphous InGaZnO₄ is 21% under measured ones, and DD-PBE0's and HISS's are 8 to 9% over.", "cell": {"atoms": "Ga60 Zn12 O102", "side_Å": 12.83, "film's_density_g/cm³": 5.2}, "site": "cell 3, site 92 (Ga3), an O that was chosen at random, apart from its cell's others", "that_O_in_the_perfect_film": {"its_metals_(and_how_many_O_each_has)": "Ga at 1.82 Å (4 O), Ga at 1.90 Å (4 O), Ga at 2.01 Å (6 O)", "Bader_charge_e": -1.31, "electron's_potential_energy_over_the_mean_at_O_eV": -0.2, "atoms_within_3.5_Å_xyz": "O 0.00 0.00 0.00; Ga -1.71 -0.09 0.63; Ga 1.27 -1.16 0.80; Ga 0.08 1.23 -1.59; O 1.59 2.13 -0.70; O -2.63 -0.80 -0.85; O -0.58 -0.16 -2.86; O 1.79 0.06 -2.34; O 1.13 -0.73 2.65; O -1.73 -1.17 2.15; O -1.48 2.41 -1.35; O 3.00 -0.86 0.24; O 1.05 -2.95 0.52; O -2.77 1.27 1.21; Zn 3.07 0.89 -0.91"}, "cell's_gap_eV": {"r²SCAN": 2.12, "HSE06": 3.35, "DD-PBE0": 4.66, "HISS": 4.3, "HSE06, relaxed": 3.4}, "calculated_static_permittivity_in_the_correction": 11.0, "charges": [{"charge": "+1", "starting_structures": "24", "hydrogen_is": "H on metal", "hydrogen": [{"nearest_O_Å": 2.476, "its_metals": "Ga at 1.55 Å (3 O), Ga at 2.13 Å (4 O)", "Bader_charge_e": -0.39}], "from_the_chosen_site_Å": 0.63, "film's_change": {"furthest_move": "Ga by 1.22 Å", "move_over_0.5_Å": "1 Ga", "bonds_broken": "2 Ga–O", "bonds_made": "1 Ga–O"}, "atoms_within_3.5_Å_xyz": "H 0.00 0.00 0.00; Ga -1.39 -0.49 0.48; Ga 0.11 1.06 -1.84; O 1.72 1.54 -0.91; O -0.33 -0.47 -2.75; O -2.32 -1.33 -0.93; O -2.60 0.76 1.03; O -1.41 -1.65 1.93; O -1.38 2.15 -1.55; O 1.47 -1.30 2.52; Zn 3.21 0.25 -1.05; O 2.24 -0.65 -2.60", "H's_wavenumbers_cm⁻¹": [1949, 710, 593], "formation_energy_eV": {"r²SCAN": 4.05, "HSE06": 4.13, "DD-PBE0": 4.65, "HISS": 4.61, "HSE06, relaxed": 4.14}, "of_which_the_images'_correction_in_r²SCAN_eV": 0.14, "to_add_for_a_free_energy_eV": {"for its O, against 0.2 bar of O₂": {"100 °C": -0.4}, "for its H, against 0.05 bar of H₂": {"100 °C": 0.32}, "note": "Those two gases can't be in equilibrium together. In H₂, water sets a far lower potential for O, which wasn't calculated."}}, {"charge": "0", "starting_structures": "11, of which 1 gave electrons to the conduction band and 1 trapped their charge elsewhere in the film", "hydrogen_is": "H on metal", "hydrogen": [{"nearest_O_Å": 2.701, "its_metals": "Ga at 1.62 Å (3 O), Ga at 1.95 Å (3 O)", "Bader_charge_e": -0.4}], "trapped_electrons": {"of_the_highest_filled_level": "Ga with 3 O has 27% (and gains 0.52 e), Ga with 4 O has 9% (and gains 0.20 e), Ga with 3 O has 6% (and gains 0.24 e)", "closest_of_those_metals": "Ga–Ga at 2.96 Å, against 3.15 in the perfect film"}, "from_the_chosen_site_Å": 0.62, "film's_change": {"furthest_move": "Ga by 0.49 Å", "bonds_broken": "2 Ga–O"}, "trapped_electrons'_Kohn–Sham_level_eV": {"r²SCAN": -0.58, "HSE06": -1.19, "DD-PBE0": -2.32, "HISS": -1.8, "HSE06, relaxed": -1.16}, "formation_energy_eV": {"r²SCAN": 4.59, "HSE06": 4.5, "DD-PBE0": 4.55, "HISS": 4.73, "HSE06, relaxed": 4.5}}, {"charge": "−1", "starting_structures": "57, of which 6 gave electrons to the conduction band and 4 went to another place or bonding", "hydrogen_is": "H on metal", "hydrogen": [{"nearest_O_Å": 2.687, "its_metals": "Ga at 1.55 Å (3 O), Ga at 2.13 Å (3 O)", "Bader_charge_e": -0.41}], "trapped_electrons": {"of_the_highest_filled_level": "Ga with 3 O has 19% (and gains 0.70 e), Ga with 3 O has 15% (and gains 0.57 e)", "closest_of_those_metals": "Ga–Ga at 2.51 Å, against 3.15 in the perfect film"}, "from_the_chosen_site_Å": 0.91, "film's_change": {"furthest_move": "Ga by 0.76 Å", "move_over_0.5_Å": "1 Ga and 3 O", "bonds_broken": "2 Ga–O"}, "atoms_within_3.5_Å_xyz": "H 0.00 0.00 0.00; Ga 1.17 -0.64 0.79; Ga -1.82 1.06 0.32; O -1.89 -0.11 1.90; O 0.96 0.03 2.59; O 1.20 -2.46 0.56; O 2.84 -0.13 0.21; O 1.58 0.64 -2.33; O -2.73 0.04 -1.04; Ga -0.57 2.61 -1.20; O -0.24 -2.20 -2.37; Zn 2.67 1.64 -0.88; O 1.24 3.02 -0.65; Ga 0.69 -0.80 -3.19; Ga -0.67 -0.40 3.32", "H's_wavenumbers_cm⁻¹": [1949, 684, 589], "trapped_electrons'_Kohn–Sham_level_eV": {"r²SCAN": -1.31, "HSE06": -2.08, "DD-PBE0": -3.23, "HISS": -2.75, "HSE06, relaxed": -2.08}, "formation_energy_eV": {"r²SCAN": 4.24, "HSE06": 3.86, "DD-PBE0": 3.41, "HISS": 3.81, "HSE06, relaxed": 3.85}, "of_which_the_images'_correction_in_r²SCAN_eV": 0.11, "to_add_for_a_free_energy_eV": {"for its O, against 0.2 bar of O₂": {"100 °C": -0.4}, "for its H, against 0.05 bar of H₂": {"100 °C": 0.31}, "note": "Those two gases can't be in equilibrium together. In H₂, water sets a far lower potential for O, which wasn't calculated."}}], "level_(+1/−1)_from_the_conduction_edge_eV": {"r²SCAN": 0.09, "HSE06": -0.13, "DD-PBE0": -0.62, "HISS": -0.4, "HSE06, relaxed": -0.15}, "stable_charge_at_the_conduction_edge,_before_any_hop": {"r²SCAN": "+1", "HSE06": "−1", "DD-PBE0": "−1", "HISS": "−1", "HSE06, relaxed": "−1"}, "those_methods_agree_on_it": false, "formation_energy_of_this_site's_vacancy_with_no_H,_before_any_settling_elsewhere,_by_charge_eV": {"+2": {"r²SCAN": 5.97, "HSE06": 6.29, "DD-PBE0": 7.42, "HISS": 7.38, "HSE06, relaxed": 6.32}, "0": {"r²SCAN": 4.27, "HSE06": 4.09, "DD-PBE0": 4.17, "HISS": 4.42, "HSE06, relaxed": 4.08}}, "energy_of_filling_it_from_H₂,_for_each_H,_with_electrons_at_the_conduction_edge_eV": {"from charge 0 to +1": {"r²SCAN": -0.22, "HSE06": 0.04, "DD-PBE0": 0.48, "HISS": 0.19, "HSE06, relaxed": 0.06}, "from charge +2 to +1": {"r²SCAN": -1.91, "HSE06": -2.16, "DD-PBE0": -2.77, "HISS": -2.77, "HSE06, relaxed": -2.18}}, "notes": ["At charge 0, in r²SCAN, the highest filled level lies over the conduction edge or within 0.6 eV of it, so in a larger cell the band may take its electrons."], "note_on_the_runs": "A run of rough relaxations has up to four, with the time of all and the steps of the longest.", "run_times": ["rough r²SCAN relaxations of a search, in our DFT code, 41 runs (174 atoms): 55 to 1,013 s each on 4 vCPUs (AMD EPYC, Intel Xeon).", "relaxations with a learned potential, and not DFT, 2 runs (174 atoms): 7 to 8 s each on one shared H100.", "r²SCAN relaxation and single point, in our DFT code, 3 runs (174 atoms): 13 to 18 s each on one H100.", "single points in HSE06, DD-PBE0, HISS, with the search for lower states, in our DFT code, 4 runs (174 atoms): 41 to 95 s each on one H100.", "HSE06 relaxation and single point, in our DFT code, 4 runs (174 atoms): 22 to 43 s each on one H100.", "r²SCAN force constants by finite differences, in our DFT code, 3 runs (174 atoms): 333 to 391 s each on 8 vCPUs (AMD EPYC 9755).", "rough r²SCAN relaxations of a search, in our DFT code, 2 runs (174 atoms): 12 s each on one H100.", "the molecule O₂ in each method, in our DFT code (2 atoms): 44 s on one H200.", "the molecule H₂ in each method, in our DFT code (2 atoms): 41 s on one H200.", "r²SCAN relaxation and single point, in our DFT code (174 atoms): 388 s on 8 vCPUs (Intel Xeon).", "single points in r²SCAN, HSE06, DD-PBE0, HISS, with the search for lower states, in our DFT code (174 atoms): 124 s on one H100.", "single points in HSE06, with the search for lower states, in our DFT code (174 atoms): 39 s on one H100."]}